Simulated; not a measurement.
{"material": "amorphous SiO₂/largely crystalline HfO₂ with an oxide layer of 50% Lu and 50% Yb", "family": "dipole layers between amorphous silica and largely crystalline hafnia", "design": {"dopant": "Lu", "codopant": "Yb", "share": 50}, "added_cations_1e14_per_cm2": {"Lu": 3.63, "Yb": 3.63}, "method": "Learned potentials made this structure. NEP89 quenched the two films, and PET-MAD relaxed them, and then, with every mass set to 25 u, melted the middle of the stack at 5000 K, held it at 3200 K for 4.5 ps, cooled it to 1400 K in 9 ps and then to 100 K, and relaxed it. r²SCAN in VASP at 420 eV (PAW, Γ point, dipole correction) then relaxed it for up to 12 steps, towards 0.12 eV/Å. Atoms tagged 0 stayed where the potentials put them, and those tagged 2 moved as one body. A threshold shift is the vacuum step of a blank, which is the same stack with a layer of HfO₂, less this stack's. The learned potential is poor for open 4f shells, so it melted Lu in place of Yb, and only the DFT relaxation tells the two apart. There Yb is trivalent, with its 4f electrons held in the core, so their levels are left out of the gap. Our DFT code has no PAW file of Eu, Gd or Yb with 4f in the core, so VASP calculated these cells. The undoped ones are our DFT code's.", "check_against_measurements": "This method missed its check: for six elements, differences between mean shifts were 0.32 V off, where 0.25 was allowed and predicting no change gives 0.44. That supports a large change's direction, and not its size. The other quantities are unchecked. No measured shift was compared for Lu. No measured shift was compared for Yb.", "limits": "There is no silicon channel, gate metal or fixed charge, and the layer was put at the interface by hand. The potentials have no explicit long-range electrostatics. PET-MAD's energies favour large dipoles more than r²SCAN's do, so it probably exaggerates differences between layers. The slab's free faces can set its gap. The melt's height is fixed by an assumed volume for each oxide, which the added thickness mostly repeats.", "note": "This is one small glass. Its step scatters from glass to glass by 0.6 to 1.2 V, depending on the layer, so only the mean of many is a prediction. A state's shares are of its weight inside VASP's PAW spheres, and another division would give other shares.", "zero_of_the_shifts": "The blank only adds HfO₂ to HfO₂, which should shift nothing, yet its vacuum step lies 0.26 ± 0.05 V from that of the stack with no layer, for an unknown cause. So the zero of these shifts is unsure by about that much, and those from the blank were mostly more negative than the measured ones.", "threshold_shift_of_all_cells_V": {"mean": -0.288, "standard_error": 0.083, "cells": 128, "mean_from_the_stack_with_no_layer": -0.023}, "r2SCAN": {"vacuum_step_hafnia_less_silica_eV": -0.852, "slab_gap_eV": 3.292, "highest_filled_state_shares": {"Si": 0.0, "O": 0.93, "Hf": 0.01, "Lu": 0.02, "Yb": 0.03}, "lowest_empty_state_shares": {"Si": 0.0, "O": 0.17, "Hf": 0.83, "Lu": 0.0, "Yb": 0.0}, "threshold_shift_V": -0.688, "largest_force_left_eV_per_angstrom": 0.586, "dopants": {"Lu": {"effective_coordination_number": 5.02, "oxygen_bond_angstrom": 2.178, "share_of_its_oxygens_on_Si": 0.42, "share_of_its_oxygens_on_Hf": 0.63}, "Yb": {"effective_coordination_number": 5.12, "oxygen_bond_angstrom": 2.192, "share_of_its_oxygens_on_Si": 0.59, "share_of_its_oxygens_on_Hf": 0.55}}, "Si_O_Si_bridges": 37, "oxygens_on_one_Si": 21, "O_O_bonds": 0}, "structure_from_the_learned_potentials": {"cell_angstrom": [10.5, 10.5, 30.0], "elements": "Si O Si O O O O Si Si Si O Si Si O O O O O Si O O O Si Si O O Si O O Si Si O Si O O O O O Si O O Si O O O O O Si Si O O O O Si Si O O O O O O Si Si O O O O Si O Si O O O Hf Hf O Hf Hf O Hf Hf O O O O O O O O O Hf Hf Hf O O O O O O O Hf Hf Hf Hf O O O O Hf O O O Hf O O Hf O O O O O Hf O O O O O Hf O O O O Hf O Hf Hf Hf Hf O O O O O Hf O O Lu Yb Yb O O O Yb O O Lu O Lu O Yb O O Lu O", "tags": "11111001000011011001110101010110000100111000010100101100000111001011101122211121121121111122211112121112121211111212221211212212111211111211122111111111111111111111", "positions_angstrom": [[7.122, 6.833, 10.313], [0.742, 10.209, 12.391], [1.606, 2.562, 10.75], [7.122, 1.068, 17.496], [7.109, 0.763, 9.899], [4.228, 0.771, 6.371], [3.615, 0.023, 8.726], [9.956, 6.486, 10.467], [8.544, 1.323, 6.487], [1.654, 8.799, 6.991], [7.317, 7.693, 6.468], [6.32, 3.353, 6.523], [9.105, 9.196, 15.003], [7.762, 3.28, 9.966], [10.498, 6.438, 8.912], [4.007, 9.299, 11.955], [6.943, 5.445, 11.137], [3.289, 8.769, 6.822], [4.272, 9.977, 7.341], [6.009, 7.81, 10.962], [0.86, 2.226, 14.999], [9.264, 8.234, 13.744], [1.027, 1.058, 6.202], [6.579, 2.294, 9.519], [3.034, 5.487, 8.388], [5.279, 2.455, 10.505], [7.544, 6.204, 7.111], [0.514, 7.022, 11.52], [8.376, 9.32, 8.351], [4.407, 3.412, 11.522], [8.066, 4.272, 11.226], [3.107, 3.1, 7.497], [0.102, 6.146, 7.333], [7.594, 2.522, 5.938], [7.888, 10.376, 6.071], [9.504, 4.974, 10.918], [9.104, 5.886, 6.804], [1.35, 9.315, 8.533], [5.968, 1.042, 16.361], [9.739, 0.102, 10.285], [8.618, 7.416, 10.525], [2.081, 4.222, 8.032], [1.308, 1.248, 7.808], [0.946, 4.78, 7.025], [2.177, 1.953, 5.424], [0.257, 2.284, 11.608], [8.712, 1.345, 8.131], [5.402, 8.638, 12.354], [7.343, 9.203, 7.071], [6.665, 4.953, 6.531], [5.193, 3.232, 12.902], [1.139, 9.95, 5.944], [5.168, 7.632, 13.708], [3.424, 5.942, 9.88], [8.544, 0.18, 9.255], [5.803, 9.532, 7.463], [6.145, 2.661, 8.002], [0.892, 7.412, 6.683], [7.179, 6.339, 8.69], [7.925, 3.487, 12.601], [1.521, 3.631, 9.491], [10.155, 0.674, 11.783], [2.012, 0.276, 8.919], [4.918, 3.121, 5.686], [6.439, 9.79, 12.762], [10.025, 1.533, 5.842], [1.921, 1.018, 10.3], [9.077, 4.827, 16.578], [3.052, 7.367, 10.247], [3.613, 2.255, 6.197], [6.367, 1.61, 14.881], [8.82, 1.056, 12.572], [2.117, 9.721, 22.727], [9.123, 8.05, 23.857], [0.384, 5.613, 22.249], [9.416, 10.371, 19.489], [9.13, 2.726, 21.64], [0.654, 0.522, 15.928], [9.133, 4.624, 22.754], [3.448, 9.59, 17.343], [5.673, 7.741, 19.965], [7.374, 6.805, 23.985], [3.816, 1.332, 21.506], [7.329, 3.704, 21.33], [5.622, 1.657, 23.431], [3.895, 6.31, 20.268], [0.73, 6.007, 20.302], [7.086, 5.992, 20.259], [3.137, 0.69, 18.595], [5.297, 10.048, 16.493], [3.864, 0.322, 23.264], [7.366, 0.321, 23.276], [5.621, 8.058, 23.85], [9.638, 7.49, 18.629], [3.877, 3.766, 21.118], [0.709, 8.976, 20.561], [8.611, 2.576, 19.562], [3.876, 9.244, 24.567], [8.516, 3.763, 15.53], [9.124, 1.654, 23.447], [1.032, 0.328, 19.392], [1.17, 4.453, 18.968], [7.614, 0.786, 19.381], [3.884, 5.616, 22.247], [0.048, 8.905, 15.906], [2.123, 1.658, 23.429], [0.403, 1.135, 17.762], [2.112, 7.151, 22.05], [7.087, 4.162, 19.242], [7.458, 1.155, 21.459], [1.586, 8.982, 18.225], [3.927, 8.687, 19.429], [2.154, 2.741, 21.718], [5.634, 4.63, 22.744], [5.255, 4.289, 18.543], [0.363, 0.32, 23.274], [5.614, 7.15, 22.045], [3.874, 6.803, 23.988], [1.971, 6.382, 18.298], [0.369, 9.24, 24.576], [9.375, 0.318, 14.949], [0.444, 7.363, 17.096], [7.363, 9.242, 24.576], [1.627, 6.367, 15.646], [2.133, 4.628, 22.746], [0.374, 6.799, 23.994], [5.81, 2.151, 19.69], [7.389, 5.614, 22.247], [0.334, 3.738, 21.103], [4.819, 2.216, 16.747], [9.522, 6.289, 16.013], [5.623, 9.722, 22.715], [3.958, 2.568, 18.643], [7.202, 9.126, 19.999], [3.533, 6.656, 14.653], [9.246, 8.466, 20.219], [5.51, 2.682, 21.714], [2.12, 8.053, 23.856], [0.034, 4.355, 17.35], [8.043, 4.956, 17.794], [0.472, 1.203, 21.364], [9.127, 7.146, 22.049], [9.117, 9.717, 22.73], [2.182, 7.635, 19.954], [0.237, 4.608, 13.906], [7.847, 8.868, 15.917], [0.216, 6.712, 13.777], [1.578, 4.137, 15.495], [9.554, 2.853, 13.91], [4.209, 4.9, 10.777], [2.01, 2.648, 19.622], [5.84, 7.241, 18.092], [2.07, 8.676, 11.742], [2.247, 7.46, 13.407], [5.337, 5.742, 15.805], [6.744, 1.297, 12.774], [3.418, 4.611, 14.562], [5.344, 3.739, 15.011], [2.779, 4.029, 17.671], [6.09, 7.894, 15.993], [2.856, 2.969, 11.676], [2.496, 10.352, 15.86], [4.153, 5.912, 17.752], [3.796, 7.759, 16.384]]}, "structure_after_r2SCAN": {"cell_angstrom": [10.5, 10.5, 30.0], "elements": "Si O Si O O O O Si Si Si O Si Si O O O O O Si O O O Si Si O O Si O O Si Si O Si O O O O O Si O O Si O O O O O Si Si O O O O Si Si O O O O O O Si Si O O O O Si O Si O O O Hf Hf O Hf Hf O Hf Hf O O O O O O O O O Hf Hf Hf O O O O O O O Hf Hf Hf Hf O O O O Hf O O O Hf O O Hf O O O O O Hf O O O O O Hf O O O O Hf O Hf Hf Hf Hf O O O O O Hf O O Lu Yb Yb O O O Yb O O Lu O Lu O Yb O O Lu O", "tags": "11111001000011011001110101010110000100111000010100101100000111001011101122211121121121111122211112121112121211111212221211212212111211111211122111111111111111111111", "positions_angstrom": [[7.176, 6.874, 10.283], [0.888, 10.317, 12.317], [1.626, 2.603, 10.731], [7.496, 1.242, 17.285], [7.084, 0.737, 9.878], [4.228, 0.771, 6.371], [3.615, 0.023, 8.726], [10.0, 6.471, 10.468], [8.544, 1.323, 6.487], [1.654, 8.799, 6.991], [7.317, 7.693, 6.468], [6.32, 3.353, 6.523], [9.491, 9.332, 14.841], [7.619, 3.226, 10.164], [10.498, 6.438, 8.912], [4.137, 9.466, 11.853], [6.936, 5.524, 11.165], [3.289, 8.769, 6.822], [4.272, 9.977, 7.341], [6.066, 7.922, 10.792], [1.226, 2.319, 14.676], [9.665, 8.405, 13.558], [1.027, 1.058, 6.202], [6.5, 2.257, 9.526], [3.034, 5.487, 8.388], [5.093, 2.372, 10.346], [7.544, 6.204, 7.111], [0.652, 6.971, 11.441], [8.376, 9.32, 8.351], [4.403, 3.374, 11.455], [8.031, 4.329, 11.31], [3.107, 3.1, 7.497], [0.102, 6.146, 7.333], [7.594, 2.522, 5.938], [7.888, 10.376, 6.071], [9.466, 4.974, 10.886], [9.104, 5.886, 6.804], [1.35, 9.315, 8.533], [6.324, 1.154, 16.173], [9.755, 0.108, 10.267], [8.678, 7.423, 10.538], [2.081, 4.222, 8.032], [1.308, 1.248, 7.808], [0.946, 4.78, 7.025], [2.177, 1.953, 5.424], [0.25, 2.344, 11.533], [8.712, 1.345, 8.131], [5.531, 8.761, 12.178], [7.343, 9.203, 7.071], [6.665, 4.953, 6.531], [5.312, 3.142, 12.744], [1.139, 9.95, 5.944], [5.405, 7.722, 13.498], [3.503, 5.96, 9.846], [8.544, 0.18, 9.255], [5.803, 9.532, 7.463], [6.145, 2.661, 8.002], [0.892, 7.412, 6.683], [7.179, 6.339, 8.69], [7.978, 3.638, 12.749], [1.521, 3.655, 9.478], [10.218, 0.709, 11.738], [2.012, 0.276, 8.919], [4.918, 3.121, 5.686], [6.635, 9.851, 12.582], [10.025, 1.533, 5.842], [1.956, 1.068, 10.274], [9.461, 4.989, 16.436], [3.231, 7.418, 10.176], [3.613, 2.255, 6.197], [6.704, 1.736, 14.706], [8.907, 1.137, 12.535], [2.51, 9.846, 22.442], [9.516, 8.174, 23.572], [0.777, 5.738, 21.964], [9.84, 10.527, 19.169], [9.529, 2.843, 21.366], [1.094, 0.636, 15.63], [9.526, 4.748, 22.47], [3.842, 9.688, 17.09], [6.1, 7.854, 19.678], [7.767, 6.929, 23.7], [4.21, 1.467, 21.249], [7.727, 3.818, 21.083], [6.014, 1.782, 23.146], [4.306, 6.42, 19.99], [1.159, 6.133, 20.03], [7.426, 6.09, 20.016], [3.577, 0.79, 18.355], [5.698, 10.147, 16.283], [4.257, 0.447, 22.979], [7.758, 0.446, 22.991], [6.014, 8.183, 23.566], [10.093, 7.64, 18.417], [4.269, 3.886, 20.834], [1.13, 9.136, 20.294], [9.006, 2.686, 19.325], [4.269, 9.369, 24.282], [8.819, 3.853, 15.516], [9.517, 1.778, 23.162], [1.439, 0.485, 19.099], [1.6, 4.573, 18.725], [8.018, 0.883, 19.135], [4.277, 5.741, 21.962], [0.451, 9.018, 15.711], [2.516, 1.782, 23.144], [0.941, 1.32, 17.452], [2.505, 7.276, 21.766], [7.491, 4.263, 19.001], [7.859, 1.265, 21.19], [2.004, 9.088, 17.967], [4.343, 8.793, 19.186], [2.548, 2.867, 21.456], [6.027, 4.755, 22.459], [5.698, 4.378, 18.226], [0.756, 0.444, 22.989], [6.007, 7.275, 21.76], [4.266, 6.927, 23.703], [2.407, 6.503, 18.057], [0.762, 9.364, 24.291], [9.751, 0.465, 14.83], [0.867, 7.479, 16.89], [7.756, 9.367, 24.291], [1.998, 6.431, 15.473], [2.526, 4.752, 22.461], [0.767, 6.924, 23.709], [6.201, 2.271, 19.461], [7.782, 5.739, 21.962], [0.733, 3.876, 20.831], [5.148, 2.319, 16.527], [9.909, 6.419, 15.788], [6.016, 9.847, 22.43], [4.355, 2.672, 18.427], [7.634, 9.237, 19.759], [3.813, 6.757, 14.451], [9.684, 8.633, 19.976], [5.909, 2.816, 21.454], [2.513, 8.178, 23.571], [0.443, 4.496, 17.144], [8.527, 5.22, 17.722], [0.852, 1.342, 21.101], [9.52, 7.271, 21.764], [9.51, 9.842, 22.445], [2.601, 7.768, 19.694], [0.461, 4.69, 13.803], [8.224, 8.989, 15.728], [0.501, 6.772, 13.687], [1.904, 4.217, 15.287], [9.756, 2.926, 13.841], [4.249, 4.892, 10.751], [2.402, 2.734, 19.381], [6.239, 7.358, 17.815], [2.198, 8.732, 11.599], [2.491, 7.548, 13.241], [5.676, 5.819, 15.536], [6.885, 1.339, 12.675], [3.728, 4.716, 14.319], [5.631, 3.837, 14.763], [3.189, 4.146, 17.464], [6.479, 7.987, 15.7], [2.841, 3.019, 11.701], [2.928, 10.445, 15.591], [4.576, 6.013, 17.503], [4.201, 7.865, 16.158]]}, "run_times": ["melt and quench of 2 cells with the learned potential PET-MAD, 64 runs (164 atoms): 2,031 to 5,452 s each on 4 vCPUs (AMD EPYC, Intel Xeon).", "r²SCAN relaxation in VASP, 128 runs (164 atoms): 2,058 to 8,592 s each on 16 vCPUs (AMD EPYC, Intel Xeon).", "HSE06 single point in VASP, 4 runs (164 atoms): 1,301 to 2,022 s each on 16 vCPUs (AMD EPYC, Intel Xeon)."]}